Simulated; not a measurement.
{"material": "amorphous SiO₂/largely crystalline HfO₂ with an oxide layer of 50% La and 50% Th", "family": "dipole layers between amorphous silica and largely crystalline hafnia", "design": {"dopant": "Th", "codopant": "La", "share": 50}, "added_cations_1e14_per_cm2": {"La": 3.63, "Th": 3.63}, "method": "Learned potentials made this structure. NEP89 quenched the two films, and PET-MAD relaxed them, and then, with every mass set to 25 u, melted the middle of the stack at 5000 K, held it at 3200 K for 4.5 ps, cooled it to 1400 K in 9 ps and then to 100 K, and relaxed it. r²SCAN at 500 eV (PAW, Γ point, dipole correction) then relaxed it for up to 12 steps, towards 0.12 eV/Å. Atoms tagged 0 stayed where the potentials put them, and those tagged 2 moved as one body. The undoped stacks' and crystalline oxides' values were calculated beforehand in the DFT code, with the same PAW files. A threshold shift is the vacuum step of a blank, which is the same stack with a layer of HfO₂, less this stack's.", "check_against_measurements": "This method missed its check: for six elements, differences between mean shifts were 0.32 V off, where 0.25 was allowed and predicting no change gives 0.44. That supports a large change's direction, and not its size. The other quantities are unchecked. No measured shift was compared for Th.", "limits": "There is no silicon channel, gate metal or fixed charge, and the layer was put at the interface by hand. The potentials have no explicit long-range electrostatics. PET-MAD's energies favour large dipoles more than r²SCAN's do, so it probably exaggerates differences between layers. The slab's free faces can set its gap. The melt's height is fixed by an assumed volume for each oxide, which the added thickness mostly repeats.", "note": "This is one small glass. Its step scatters from glass to glass by 0.6 to 1.2 V, depending on the layer, so only the mean of many is a prediction. A state's shares are as the DFT code divides it among the atoms, and another division would give other shares.", "zero_of_the_shifts": "The blank only adds HfO₂ to HfO₂, which should shift nothing, yet its vacuum step lies 0.26 ± 0.05 V from that of the stack with no layer, for an unknown cause. So the zero of these shifts is unsure by about that much, and those from the blank were mostly more negative than the measured ones.", "threshold_shift_of_all_cells_V": {"mean": -0.472, "standard_error": 0.069, "cells": 128, "mean_from_the_stack_with_no_layer": -0.207}, "r2SCAN": {"vacuum_step_hafnia_less_silica_eV": -0.769, "slab_gap_eV": 3.755, "highest_filled_state_shares": {"O": 0.96, "Si": 0.0, "Hf": 0.04, "Th": 0.0, "La": 0.0}, "lowest_empty_state_shares": {"O": 0.41, "Si": 0.02, "Hf": 0.08, "Th": 0.33, "La": 0.16}, "threshold_shift_V": -0.751, "largest_force_left_eV_per_angstrom": 0.119, "dopants": {"La": {"effective_coordination_number": 5.68, "oxygen_bond_angstrom": 2.425, "share_of_its_oxygens_on_Si": 0.53, "share_of_its_oxygens_on_Hf": 0.53}, "Th": {"effective_coordination_number": 5.71, "oxygen_bond_angstrom": 2.343, "share_of_its_oxygens_on_Si": 0.48, "share_of_its_oxygens_on_Hf": 0.56}}, "Si_O_Si_bridges": 40, "oxygens_on_one_Si": 16, "O_O_bonds": 0}, "structure_from_the_learned_potentials": {"cell_angstrom": [10.5, 10.5, 30.0], "elements": "O Si O Si O O O Si O O Si Si O O Si Si O Si O Si O O O O O O Si O O Si Si O Si O O O O O O O O O Si O Si Si Si Si O O O O O O O O Si Si O O O O Si Si O O Si O O O O Si O O Hf O Hf O O O O O O O Hf Hf O Hf O O O O O O O O O O O Hf O Hf O O O Hf Hf O Hf O Hf O O O O Hf O O O O O Hf Hf Hf O Hf O Hf O O O O O Hf Hf O Hf Hf Hf O Hf O Hf O O O Th O La La La O O O O O La O O O O Th Th O Th O", "tags": "1001101011100111000101100011100111001000000110010111100010001011001111101211211111111112221221112222222121112221222121212221111122212112222111221111111111111111111111", "positions_angstrom": [[9.062, 1.83, 11.429], [8.084, 5.656, 6.829], [2.458, 1.23, 8.025], [2.563, 10.306, 11.68], [4.194, 6.581, 10.244], [4.621, 7.228, 5.734], [2.452, 2.946, 10.115], [8.967, 0.831, 7.414], [3.603, 9.196, 11.03], [6.079, 8.263, 10.834], [5.981, 2.727, 11.449], [7.81, 8.662, 7.031], [7.625, 8.585, 8.664], [8.521, 6.397, 11.046], [3.067, 2.797, 11.618], [6.711, 9.312, 9.781], [8.011, 5.58, 8.458], [2.859, 3.557, 5.996], [8.404, 7.239, 6.502], [4.804, 8.076, 14.224], [5.014, 1.647, 7.472], [3.415, 7.77, 15.026], [9.292, 4.741, 15.108], [6.356, 9.006, 6.399], [0.539, 3.223, 8.194], [4.599, 8.04, 8.198], [8.848, 3.428, 11.404], [9.374, 4.137, 10.069], [7.602, 9.626, 15.807], [5.016, 5.669, 6.148], [3.93, 6.607, 8.624], [7.428, 10.4, 10.714], [1.221, 7.372, 9.463], [4.548, 3.465, 11.654], [9.648, 1.973, 6.465], [4.716, 5.544, 7.726], [1.481, 0.44, 10.638], [10.43, 6.488, 9.182], [6.643, 5.344, 6.064], [5.637, 10.237, 8.987], [2.336, 6.854, 8.382], [2.965, 3.714, 7.608], [6.07, 1.26, 8.619], [4.503, 7.352, 12.744], [4.559, 7.88, 11.154], [10.417, 3.417, 6.675], [4.815, 8.59, 6.668], [7.188, 8.094, 16.143], [9.85, 0.458, 8.708], [9.81, 9.84, 11.166], [4.97, 9.65, 14.008], [6.171, 1.601, 12.565], [1.641, 7.077, 11.006], [3.967, 4.629, 5.401], [7.546, 1.38, 7.972], [0.984, 8.976, 9.273], [8.61, 0.29, 11.722], [3.644, 0.997, 6.883], [3.87, 9.921, 6.453], [9.304, 4.615, 6.444], [7.243, 3.781, 11.643], [1.226, 3.705, 5.693], [9.074, 5.718, 9.695], [8.406, 3.581, 15.891], [8.76, 9.914, 6.626], [3.258, 1.998, 5.637], [0.223, 10.231, 9.875], [8.359, 0.011, 13.287], [5.989, 2.227, 9.904], [1.988, 9.494, 13.001], [3.25, 1.221, 12.14], [2.073, 2.758, 8.56], [3.953, 5.022, 16.511], [3.201, 9.162, 22.777], [2.573, 6.496, 16.653], [7.135, 9.804, 19.556], [1.449, 8.048, 23.062], [1.452, 8.056, 20.86], [10.076, 10.4, 18.007], [1.803, 2.873, 16.266], [9.508, 2.38, 15.946], [8.442, 7.672, 20.86], [4.71, 2.652, 20.933], [7.802, 1.752, 18.756], [2.996, 1.346, 20.426], [3.126, 6.924, 20.401], [4.993, 7.756, 20.691], [10.2, 0.135, 24.165], [8.448, 4.232, 24.591], [4.947, 4.232, 24.599], [1.364, 0.132, 19.977], [8.451, 1.427, 24.54], [1.451, 9.486, 24.589], [8.7, 2.697, 20.95], [4.239, 1.973, 15.157], [6.755, 4.852, 19.716], [10.199, 9.162, 22.776], [8.448, 9.484, 24.591], [4.949, 6.675, 24.542], [3.201, 5.382, 24.167], [10.196, 1.385, 22.581], [3.201, 0.132, 24.168], [1.446, 6.676, 24.534], [8.189, 4.312, 17.306], [1.445, 1.428, 24.538], [5.029, 3.927, 19.536], [3.772, 3.099, 16.719], [1.514, 2.74, 20.944], [6.699, 0.133, 24.167], [3.202, 3.912, 22.776], [8.448, 2.797, 23.065], [8.495, 7.333, 15.527], [6.695, 3.913, 22.778], [3.201, 1.386, 22.585], [4.95, 9.483, 24.594], [8.294, 3.688, 19.253], [6.694, 6.636, 22.585], [5.439, 0.175, 16.74], [6.697, 9.164, 22.775], [9.763, 5.119, 19.449], [10.199, 6.635, 22.581], [8.448, 8.048, 23.065], [6.698, 5.381, 24.169], [1.299, 9.137, 18.461], [2.93, 2.788, 18.755], [6.799, 7.93, 19.771], [1.478, 5.567, 20.651], [0.492, 1.428, 17.06], [1.452, 4.234, 24.591], [3.2, 6.636, 22.584], [4.953, 1.426, 24.544], [2.824, 7.693, 18.438], [8.45, 6.674, 24.535], [10.308, 6.764, 20.525], [1.362, 4.039, 19.374], [10.2, 3.91, 22.776], [4.949, 8.045, 23.066], [1.451, 2.797, 23.064], [10.2, 5.382, 24.164], [0.72, 0.735, 15.066], [6.001, 0.703, 18.502], [1.586, 5.59, 14.878], [4.948, 2.795, 23.068], [6.698, 1.387, 22.584], [4.377, 0.287, 19.526], [6.978, 7.639, 17.706], [0.686, 3.489, 14.341], [1.352, 5.301, 17.68], [8.318, 6.078, 13.222], [9.761, 6.256, 17.141], [2.96, 10.463, 15.201], [10.417, 2.6, 18.719], [3.65, 5.274, 19.464], [5.404, 2.738, 17.971], [7.105, 3.074, 15.141], [10.263, 7.831, 18.828], [9.794, 9.384, 14.802], [2.107, 0.149, 17.319], [2.114, 3.566, 12.671], [6.046, 7.482, 15.076], [1.042, 8.041, 16.44], [6.394, 0.954, 14.675], [1.778, 7.078, 13.139], [9.631, 4.084, 12.668], [9.519, 0.792, 20.16], [10.199, 7.46, 13.441]]}, "structure_after_r2SCAN": {"cell_angstrom": [10.5, 10.5, 30.0], "elements": "O Si O Si O O O Si O O Si Si O O Si Si O Si O Si O O O O O O Si O O Si Si O Si O O O O O O O O O Si O Si Si Si Si O O O O O O O O Si Si O O O O Si Si O O Si O O O O Si O O Hf O Hf O O O O O O O Hf Hf O Hf O O O O O O O O O O O Hf O Hf O O O Hf Hf O Hf O Hf O O O O Hf O O O O O Hf Hf Hf O Hf O Hf O O O O O Hf Hf O Hf Hf Hf O Hf O Hf O O O Th O La La La O O O O O La O O O O Th Th O Th O", "tags": "1001101011100111000101100011100111001000000110010111100010001011001111101211211111111112221221112222222121112221222121212221111122212112222111221111111111111111111111", "positions_angstrom": [[9.045, 1.909, 11.409], [8.084, 5.656, 6.829], [2.458, 1.23, 8.025], [2.568, 10.388, 11.617], [4.205, 6.608, 10.238], [4.621, 7.228, 5.734], [2.45, 2.998, 10.096], [8.967, 0.831, 7.414], [3.574, 9.248, 10.974], [6.056, 8.313, 10.849], [5.945, 2.813, 11.382], [7.81, 8.662, 7.031], [7.625, 8.585, 8.664], [8.48, 6.466, 10.99], [3.068, 2.862, 11.592], [6.719, 9.327, 9.78], [8.011, 5.58, 8.458], [2.859, 3.557, 5.996], [8.404, 7.239, 6.502], [4.696, 8.248, 14.168], [5.014, 1.647, 7.472], [3.306, 7.976, 14.979], [9.18, 4.897, 15.014], [6.356, 9.006, 6.399], [0.539, 3.223, 8.194], [4.599, 8.04, 8.198], [8.802, 3.503, 11.368], [9.386, 4.177, 10.043], [7.458, 9.819, 15.769], [5.016, 5.669, 6.148], [3.93, 6.607, 8.624], [7.455, 10.437, 10.668], [1.222, 7.372, 9.463], [4.528, 3.577, 11.616], [9.648, 1.973, 6.465], [4.716, 5.544, 7.726], [1.487, 0.502, 10.567], [10.43, 6.488, 9.182], [6.643, 5.344, 6.064], [5.637, 10.237, 8.987], [2.336, 6.854, 8.382], [2.965, 3.714, 7.608], [6.07, 1.26, 8.619], [4.442, 7.452, 12.728], [4.522, 7.931, 11.132], [10.417, 3.417, 6.675], [4.815, 8.59, 6.668], [7.037, 8.288, 16.098], [9.85, 0.458, 8.708], [9.83, 9.914, 11.184], [4.878, 9.814, 13.919], [6.14, 1.675, 12.477], [1.649, 7.083, 10.996], [3.967, 4.629, 5.401], [7.546, 1.38, 7.972], [0.984, 8.976, 9.273], [8.607, 0.366, 11.695], [3.644, 0.997, 6.883], [3.87, 9.921, 6.453], [9.304, 4.615, 6.444], [7.202, 3.864, 11.548], [1.226, 3.705, 5.693], [9.068, 5.748, 9.682], [8.242, 3.755, 15.755], [8.76, 9.914, 6.626], [3.258, 1.998, 5.637], [0.229, 10.244, 9.866], [8.298, 0.124, 13.252], [5.945, 2.271, 9.857], [1.944, 9.648, 12.943], [3.297, 1.282, 12.05], [2.073, 2.758, 8.56], [3.847, 5.234, 16.43], [2.992, 9.429, 22.622], [2.452, 6.699, 16.574], [6.931, 10.052, 19.466], [1.24, 8.315, 22.907], [1.244, 8.31, 20.684], [9.897, 10.593, 17.854], [1.652, 3.086, 16.211], [9.298, 2.512, 15.833], [8.275, 7.969, 20.725], [4.52, 2.902, 20.786], [7.614, 1.962, 18.63], [2.798, 1.595, 20.286], [2.934, 7.164, 20.275], [4.778, 8.032, 20.581], [9.991, 0.402, 24.01], [8.239, 4.499, 24.436], [4.738, 4.499, 24.443], [1.148, 0.377, 19.846], [8.242, 1.693, 24.385], [1.243, 9.753, 24.434], [8.506, 2.934, 20.804], [4.108, 2.167, 15.043], [6.559, 5.051, 19.592], [9.99, 9.429, 22.62], [8.239, 9.751, 24.436], [4.74, 6.942, 24.386], [2.992, 5.649, 24.012], [9.987, 1.652, 22.425], [2.992, 0.398, 24.012], [1.237, 6.943, 24.379], [7.992, 4.494, 17.162], [1.236, 1.695, 24.382], [4.828, 4.158, 19.381], [3.629, 3.315, 16.586], [1.319, 2.986, 20.804], [6.491, 0.4, 24.012], [2.993, 4.179, 22.621], [8.239, 3.064, 22.91], [8.338, 7.524, 15.478], [6.486, 4.18, 22.622], [2.992, 1.652, 22.43], [4.741, 9.75, 24.439], [8.094, 3.912, 19.113], [6.485, 6.903, 22.43], [5.242, 0.362, 16.634], [6.488, 9.431, 22.62], [9.574, 5.33, 19.306], [9.99, 6.901, 22.426], [8.239, 8.314, 22.91], [6.489, 5.648, 24.014], [1.118, 9.339, 18.379], [2.774, 3.031, 18.639], [6.598, 8.182, 19.693], [1.278, 5.817, 20.507], [0.331, 1.63, 16.957], [1.243, 4.501, 24.436], [2.992, 6.902, 22.428], [4.744, 1.693, 24.388], [2.661, 7.924, 18.309], [8.242, 6.94, 24.38], [10.103, 6.99, 20.373], [1.17, 4.268, 19.252], [9.991, 4.177, 22.621], [4.74, 8.312, 22.911], [1.242, 3.063, 22.908], [9.991, 5.649, 24.009], [0.619, 1.002, 14.932], [5.788, 0.92, 18.388], [1.479, 5.741, 14.79], [4.739, 3.062, 22.912], [6.489, 1.654, 22.428], [4.162, 0.506, 19.402], [6.782, 7.858, 17.653], [0.577, 3.591, 14.25], [1.222, 5.506, 17.569], [8.197, 6.244, 13.16], [9.631, 6.393, 17.002], [2.862, 10.655, 15.137], [10.239, 2.814, 18.576], [3.473, 5.523, 19.357], [5.226, 2.932, 17.838], [6.947, 3.299, 14.962], [10.082, 8.026, 18.665], [9.696, 9.551, 14.823], [1.934, 0.341, 17.225], [2.078, 3.563, 12.644], [5.92, 7.651, 15.03], [0.895, 8.216, 16.29], [6.296, 1.123, 14.596], [1.646, 7.279, 13.141], [9.549, 4.206, 12.621], [9.292, 1.005, 20.022], [10.041, 7.642, 13.403]]}, "run_times": ["melt and quench of 2 cells with the learned potential PET-MAD, 64 runs (166 atoms): 2,621 to 6,286 s each on 4 vCPUs (AMD EPYC, Intel Xeon).", "r²SCAN relaxation, 128 runs (166 atoms): 142 to 2,035 s each on 16 vCPUs (AMD EPYC, Intel Xeon).", "HSE06 single point, 4 runs (166 atoms): 445 to 639 s each on 16 vCPUs (AMD EPYC)."]}